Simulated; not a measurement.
{"material": "amorphous SiO₂/largely crystalline HfO₂ with an oxide layer of 75% Lu and 25% Ca", "family": "dipole layers between amorphous silica and largely crystalline hafnia", "design": {"dopant": "Ca", "codopant": "Lu", "share": 75}, "added_cations_1e14_per_cm2": {"Ca": 1.81, "Lu": 5.44}, "method": "Learned potentials made this structure. NEP89 quenched the two films, and PET-MAD relaxed them, and then, with every mass set to 25 u, melted the middle of the stack at 5000 K, held it at 3200 K for 4.5 ps, cooled it to 1400 K in 9 ps and then to 100 K, and relaxed it. r²SCAN at 500 eV (PAW, Γ point, dipole correction) then relaxed it for up to 12 steps, towards 0.12 eV/Å. Atoms tagged 0 stayed where the potentials put them, and those tagged 2 moved as one body. The undoped stacks' and crystalline oxides' values were calculated beforehand in the DFT code, with the same PAW files. A threshold shift is the vacuum step of a blank, which is the same stack with a layer of HfO₂, less this stack's.", "check_against_measurements": "This method missed its check: for six elements, differences between mean shifts were 0.32 V off, where 0.25 was allowed and predicting no change gives 0.44. That supports a large change's direction, and not its size. The other quantities are unchecked. No measured shift was compared for Ca. No measured shift was compared for Lu.", "limits": "There is no silicon channel, gate metal or fixed charge, and the layer was put at the interface by hand. The potentials have no explicit long-range electrostatics. PET-MAD's energies favour large dipoles more than r²SCAN's do, so it probably exaggerates differences between layers. The slab's free faces can set its gap. The melt's height is fixed by an assumed volume for each oxide, which the added thickness mostly repeats.", "note": "This is one small glass. Its step scatters from glass to glass by 0.6 to 1.2 V, depending on the layer, so only the mean of many is a prediction. A state's shares are as the DFT code divides it among the atoms, and another division would give other shares.", "zero_of_the_shifts": "The blank only adds HfO₂ to HfO₂, which should shift nothing, yet its vacuum step lies 0.26 ± 0.05 V from that of the stack with no layer, for an unknown cause. So the zero of these shifts is unsure by about that much, and those from the blank were mostly more negative than the measured ones.", "threshold_shift_of_all_cells_V": {"mean": -0.442, "standard_error": 0.078, "cells": 128, "mean_from_the_stack_with_no_layer": -0.178}, "r2SCAN": {"vacuum_step_hafnia_less_silica_eV": -2.125, "slab_gap_eV": 3.2, "highest_filled_state_shares": {"O": 0.94, "Si": 0.04, "Hf": 0.0, "Lu": 0.0, "Ca": 0.02}, "lowest_empty_state_shares": {"O": 0.43, "Si": 0.0, "Hf": 0.54, "Lu": 0.02, "Ca": 0.0}, "threshold_shift_V": 0.43, "largest_force_left_eV_per_angstrom": 0.096, "dopants": {"Ca": {"effective_coordination_number": 4.5, "oxygen_bond_angstrom": 2.331, "share_of_its_oxygens_on_Si": 0.7, "share_of_its_oxygens_on_Hf": 0.5}, "Lu": {"effective_coordination_number": 5.46, "oxygen_bond_angstrom": 2.208, "share_of_its_oxygens_on_Si": 0.29, "share_of_its_oxygens_on_Hf": 0.75}}, "Si_O_Si_bridges": 41, "oxygens_on_one_Si": 14, "O_O_bonds": 0}, "structure_from_the_learned_potentials": {"cell_angstrom": [10.5, 10.5, 29.0], "elements": "O O O O O Si Si O O O O O O O Si O O Si O O O Si Si Si Si O O Si O O O Si O Si O O O O O O O Si O O O Si O Si O O Si Si O O Si O Si O O Si Si O O O Si O Si O O Si O Si O O O O Hf Hf O Hf Hf O O O O O O O O Hf O O Hf Hf O Hf O Hf Hf O O O Hf O Hf Hf O Hf O Hf O O O O Hf O Hf Hf O Hf O Hf O Hf O O O O O O O O O O O O O O O Hf Hf Hf O O Lu Lu Lu O Ca Lu O O O O Lu O O O O O O Lu Ca", "tags": "0001000011000001111000010111010011111001001001101011111011010011100111102112122122111112222121222111112112221121221212221112111222121122212121121111111111111111111", "positions_angstrom": [[8.595, 2.858, 5.31], [7.49, 2.323, 7.621], [4.572, 2.184, 7.905], [10.166, 9.774, 12.512], [8.938, 7.068, 8.562], [7.246, 3.088, 6.212], [4.482, 1.883, 6.316], [7.182, 4.684, 6.494], [2.772, 1.329, 9.362], [4.316, 9.78, 10.356], [0.291, 10.341, 7.975], [3.583, 8.041, 5.859], [9.866, 8.601, 6.269], [5.073, 6.066, 6.423], [10.054, 2.414, 5.913], [7.856, 5.584, 10.684], [3.544, 6.672, 11.254], [3.829, 2.572, 9.326], [3.381, 4.173, 9.697], [5.875, 2.416, 5.632], [7.478, 7.368, 6.46], [3.532, 6.531, 6.463], [8.811, 2.454, 8.543], [2.045, 10.117, 14.708], [6.568, 6.095, 6.997], [9.103, 3.708, 9.538], [8.742, 5.584, 15.273], [7.71, 1.432, 16.232], [2.935, 6.519, 7.983], [2.168, 9.89, 13.121], [10.207, 0.818, 5.575], [3.209, 9.513, 6.446], [5.584, 3.982, 12.56], [8.664, 8.838, 11.603], [8.897, 7.592, 12.647], [5.988, 1.435, 12.776], [8.994, 1.135, 9.455], [2.65, 5.409, 5.649], [6.499, 6.269, 8.618], [7.689, 9.881, 12.515], [4.184, 0.282, 6.071], [2.167, 3.931, 6.19], [1.3, 5.925, 9.932], [8.343, 9.506, 8.088], [10.048, 2.59, 7.523], [7.706, 6.77, 9.619], [9.823, 8.257, 16.576], [9.527, 10.202, 8.985], [4.848, 2.325, 10.56], [0.786, 3.398, 5.487], [1.132, 9.394, 11.904], [5.898, 2.652, 11.711], [1.098, 7.764, 11.791], [1.688, 9.866, 10.468], [1.963, 6.497, 11.324], [2.064, 4.099, 7.824], [3.039, 10.187, 9.532], [0.506, 0.21, 15.061], [1.741, 9.798, 5.851], [8.416, 4.082, 10.967], [8.673, 8.107, 7.293], [3.147, 9.31, 8.049], [1.698, 5.388, 12.487], [5.417, 9.529, 13.709], [6.574, 0.123, 13.458], [3.262, 2.797, 5.785], [2.335, 5.307, 8.895], [2.151, 8.753, 15.612], [9.578, 9.245, 10.284], [0.239, 1.048, 16.46], [7.398, 8.069, 10.595], [0.245, 10.005, 6.385], [4.04, 2.692, 23.623], [3.048, 0.493, 15.625], [0.696, 5.032, 15.115], [1.598, 2.692, 23.683], [7.288, 1.013, 19.719], [2.748, 4.441, 23.258], [9.248, 7.941, 21.669], [10.045, 9.018, 18.435], [0.159, 6.19, 22.159], [9.289, 9.696, 23.619], [6.724, 6.173, 20.301], [0.812, 6.341, 20.137], [0.36, 7.528, 14.42], [6.268, 7.498, 18.192], [8.324, 2.654, 19.643], [9.288, 2.695, 23.622], [6.847, 2.693, 23.676], [2.747, 0.941, 23.257], [6.528, 0.944, 21.858], [3.598, 3.902, 14.657], [7.994, 4.443, 23.25], [4.697, 6.236, 17.611], [1.598, 9.689, 23.682], [0.161, 2.693, 22.153], [9.25, 0.949, 21.665], [3.077, 9.671, 17.305], [1.986, 0.799, 19.707], [6.692, 1.349, 17.532], [8.433, 9.972, 19.147], [9.128, 4.226, 12.394], [2.747, 7.94, 23.259], [1.551, 8.107, 18.007], [5.513, 7.938, 15.002], [5.409, 6.193, 22.149], [6.523, 4.444, 21.859], [7.994, 7.942, 23.251], [8.022, 2.966, 15.81], [2.303, 4.142, 16.017], [4.0, 0.944, 21.671], [3.154, 3.856, 17.811], [6.847, 6.194, 23.675], [4.04, 9.696, 23.629], [7.223, 8.087, 19.802], [3.999, 7.947, 21.672], [2.292, 7.759, 19.945], [7.997, 0.944, 23.249], [1.276, 0.942, 21.867], [0.163, 9.691, 22.152], [3.38, 1.098, 18.274], [7.243, 4.364, 19.533], [8.905, 7.478, 18.854], [5.41, 2.693, 22.15], [7.423, 8.271, 15.263], [1.158, 2.586, 19.927], [8.416, 4.907, 17.956], [1.274, 4.444, 21.872], [1.6, 6.19, 23.69], [4.043, 6.193, 23.626], [6.045, 9.755, 20.117], [6.848, 9.694, 23.677], [5.961, 6.111, 15.99], [0.656, 9.675, 20.084], [9.245, 4.449, 21.666], [3.996, 4.447, 21.669], [9.289, 6.192, 23.63], [5.746, 2.566, 19.962], [1.276, 7.937, 21.87], [9.61, 4.26, 16.472], [5.409, 9.694, 22.153], [1.099, 7.014, 16.167], [0.577, 2.624, 16.352], [6.525, 7.944, 21.86], [10.2, 5.856, 13.28], [7.929, 6.893, 16.891], [1.738, 4.604, 19.352], [0.668, 5.182, 17.534], [6.846, 4.656, 14.369], [4.837, 2.576, 18.045], [0.941, 0.272, 17.738], [7.332, 2.877, 11.036], [3.433, 6.309, 19.259], [5.127, 6.705, 13.527], [9.328, 8.945, 14.415], [2.986, 6.106, 16.3], [5.719, 4.569, 18.22], [3.148, 9.49, 19.394], [7.286, 0.571, 14.895], [4.47, 8.389, 16.736], [9.146, 0.767, 16.707], [3.869, 5.127, 12.917], [5.164, 8.256, 11.54]]}, "structure_after_r2SCAN": {"cell_angstrom": [10.5, 10.5, 29.0], "elements": "O O O O O Si Si O O O O O O O Si O O Si O O O Si Si Si Si O O Si O O O Si O Si O O O O O O O Si O O O Si O Si O O Si Si O O Si O Si O O Si Si O O O Si O Si O O Si O Si O O O O Hf Hf O Hf Hf O O O O O O O O Hf O O Hf Hf O Hf O Hf Hf O O O Hf O Hf Hf O Hf O Hf O O O O Hf O Hf Hf O Hf O Hf O Hf O O O O O O O O O O O O O O O Hf Hf Hf O O Lu Lu Lu O Ca Lu O O O O Lu O O O O O O Lu Ca", "tags": "0001000011000001111000010111010011111001001001101011111011010011100111102112122122111112222121222111112112221121221212221112111222121122212121121111111111111111111", "positions_angstrom": [[8.595, 2.858, 5.31], [7.49, 2.323, 7.621], [4.572, 2.184, 7.905], [10.502, 9.912, 12.604], [8.938, 7.068, 8.562], [7.246, 3.088, 6.212], [4.482, 1.883, 6.316], [7.182, 4.684, 6.494], [2.72, 1.354, 9.294], [4.407, 9.912, 10.259], [0.291, 10.341, 7.975], [3.583, 8.041, 5.859], [9.866, 8.601, 6.269], [5.073, 6.066, 6.423], [10.054, 2.414, 5.913], [7.895, 5.564, 10.664], [3.55, 6.635, 11.06], [3.797, 2.573, 9.307], [3.378, 4.178, 9.704], [5.875, 2.416, 5.632], [7.478, 7.368, 6.46], [3.532, 6.531, 6.463], [8.811, 2.454, 8.543], [2.424, 9.976, 14.56], [6.568, 6.095, 6.997], [9.172, 3.705, 9.535], [8.998, 5.416, 15.107], [7.997, 1.282, 16.076], [2.935, 6.519, 7.983], [2.558, 9.728, 12.979], [10.207, 0.818, 5.575], [3.209, 9.513, 6.446], [5.738, 3.96, 12.455], [8.573, 8.734, 11.468], [9.041, 7.61, 12.532], [6.122, 1.416, 12.703], [8.996, 1.132, 9.451], [2.65, 5.409, 5.649], [6.499, 6.269, 8.618], [7.84, 9.907, 12.368], [4.184, 0.282, 6.071], [2.167, 3.931, 6.19], [1.242, 5.914, 9.877], [8.343, 9.506, 8.088], [10.048, 2.59, 7.523], [7.712, 6.723, 9.588], [10.129, 8.095, 16.504], [9.527, 10.202, 8.985], [4.751, 2.296, 10.593], [0.786, 3.398, 5.487], [1.317, 9.398, 11.878], [5.927, 2.602, 11.612], [1.182, 7.773, 11.728], [1.77, 9.845, 10.407], [1.973, 6.488, 11.233], [2.064, 4.099, 7.824], [3.079, 10.23, 9.475], [0.926, 0.105, 14.96], [1.741, 9.798, 5.851], [8.387, 4.035, 10.916], [8.673, 8.107, 7.293], [3.147, 9.31, 8.049], [1.749, 5.347, 12.373], [5.599, 9.454, 13.587], [6.717, 0.081, 13.339], [3.262, 2.797, 5.785], [2.335, 5.307, 8.895], [2.445, 8.595, 15.448], [9.589, 9.264, 10.313], [0.534, 0.883, 16.339], [7.346, 8.022, 10.547], [0.245, 10.005, 6.385], [4.584, 2.542, 23.485], [3.478, 0.288, 15.479], [0.935, 4.891, 14.968], [2.142, 2.541, 23.546], [7.718, 0.846, 19.542], [3.291, 4.29, 23.12], [9.792, 7.79, 21.531], [10.416, 8.689, 18.405], [0.703, 6.04, 22.021], [9.832, 9.545, 23.482], [6.918, 6.002, 20.092], [1.229, 6.242, 19.972], [0.54, 7.402, 14.305], [6.552, 7.295, 17.97], [8.711, 2.512, 19.443], [9.832, 2.545, 23.484], [7.39, 2.542, 23.539], [3.29, 0.79, 23.119], [7.071, 0.793, 21.721], [3.706, 3.739, 14.375], [8.537, 4.292, 23.113], [4.99, 5.984, 17.351], [2.142, 9.539, 23.544], [0.705, 2.542, 22.016], [9.794, 0.798, 21.528], [3.412, 9.482, 17.135], [2.265, 0.653, 19.474], [7.027, 1.169, 17.402], [8.846, 9.803, 18.96], [8.976, 4.151, 12.417], [3.291, 7.789, 23.122], [1.932, 7.938, 17.855], [5.776, 7.801, 14.807], [5.953, 6.043, 22.011], [7.067, 4.293, 21.722], [8.538, 7.791, 23.114], [8.325, 2.818, 15.694], [2.552, 3.978, 15.832], [4.544, 0.793, 21.534], [3.545, 3.756, 17.594], [7.391, 6.043, 23.537], [4.584, 9.545, 23.491], [7.475, 7.898, 19.572], [4.542, 7.796, 21.534], [2.759, 7.616, 19.791], [8.54, 0.793, 23.111], [1.819, 0.791, 21.73], [0.706, 9.54, 22.015], [3.659, 0.974, 18.086], [7.581, 4.205, 19.33], [9.164, 7.236, 18.745], [5.953, 2.542, 22.012], [7.698, 8.164, 15.08], [1.542, 2.464, 19.803], [8.734, 4.79, 17.782], [1.817, 4.293, 21.734], [2.144, 6.04, 23.552], [4.587, 6.043, 23.488], [6.445, 9.628, 19.96], [7.392, 9.543, 23.539], [6.245, 5.945, 15.721], [1.076, 9.474, 19.958], [9.788, 4.298, 21.529], [4.54, 4.296, 21.532], [9.832, 6.042, 23.493], [6.17, 2.431, 19.814], [1.819, 7.786, 21.733], [9.909, 4.117, 16.322], [5.953, 9.543, 22.016], [1.395, 6.875, 15.997], [0.847, 2.467, 16.268], [7.069, 7.793, 21.722], [10.274, 5.772, 13.2], [8.226, 6.768, 16.666], [2.108, 4.484, 19.152], [0.988, 5.029, 17.387], [7.19, 4.382, 14.165], [5.181, 2.395, 17.935], [1.196, 0.113, 17.633], [7.291, 2.841, 10.803], [3.82, 6.14, 19.061], [5.129, 6.717, 13.327], [9.624, 8.951, 14.299], [3.263, 5.936, 16.085], [6.095, 4.362, 17.976], [3.533, 9.363, 19.222], [7.439, 0.499, 14.764], [4.766, 8.186, 16.554], [9.433, 0.566, 16.421], [3.976, 5.071, 12.696], [5.051, 8.298, 11.449]]}, "run_times": ["melt and quench of 2 cells with the learned potential PET-MAD, 64 runs (163 atoms): 2,431 to 6,362 s each on 4 vCPUs (AMD EPYC, Intel Xeon).", "r²SCAN relaxation, 128 runs (163 atoms): 152 to 1,458 s each on 16 vCPUs (AMD EPYC, Intel Xeon).", "HSE06 single point, 4 runs (163 atoms): 861 to 1,273 s each on 16 vCPUs (AMD EPYC, Intel Xeon)."]}